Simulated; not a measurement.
{"series": "Pt adatoms on Ag(111), under strain", "what_changes": "the biaxial strain", "about": "These values are gathered from the members' own records, and the series may have further members that aren't given here. A pair of members is compared in the methods that have both. The methods disagree on it if two put it in opposite orders, each by more than any stated margin, and it's otherwise too close to tell if one is within that margin. Signs are counted likewise. A percentage is null where the mean size is within the margin. Agreement between methods doesn't show that they're right.", "quantities": [{"quantity": "barrier for hopping, in the easiest direction, in eV", "methods_and_checks": [{"for": ["3% of biaxial compression", "1.5% of biaxial compression", "1.5% of biaxial tension", "3% of biaxial tension"], "about": "Plane-wave PAW in the DFT code. Sites and paths were searched on a learned potential that was corrected to each member's first method, and were converged in every semilocal one, while any hybrid's values are single points. A barrier for hopping is the highest saddle on the lowest route that was found from the adatom's lowest site to a copy of it, less that site's energy. On flat faces, mostly of metals, r²SCAN+rVV10's barriers have a median error of 26% against 87 measurements, which misses our mark of 20%. No strained, capped, alloyed or partly covered metal was among them."}, {"for": ["no strain"], "about": "Plane-wave PAW in the DFT code. Sites and paths were searched on a learned potential that was corrected to each member's first method, and were converged in every semilocal one, while any hybrid's values are single points. A barrier for hopping is the highest saddle on the lowest route that was found from the adatom's lowest site to a copy of it, less that site's energy. On flat faces, mostly of metals, r²SCAN+rVV10's barriers have a median error of 26% against 87 measurements, which misses our mark of 20%."}], "members": [{"member": "3% of biaxial compression", "r²SCAN+rVV10": 0.05, "PBEsol": 0.04, "RPBE": 0.047}, {"member": "1.5% of biaxial compression", "r²SCAN+rVV10": 0.044, "PBEsol": 0.05, "RPBE": 0.036}, {"member": "no strain", "r²SCAN+rVV10": 0.052, "PBEsol": 0.059, "RPBE": 0.044}, {"member": "1.5% of biaxial tension", "r²SCAN+rVV10": 0.06, "PBEsol": 0.068, "RPBE": 0.05}, {"member": "3% of biaxial tension", "r²SCAN+rVV10": 0.061, "PBEsol": 0.07, "RPBE": 0.049}], "agreement": {"margin": 0.02, "all methods": {"on_each_member's_sign": {"agree": 5, "disagree": 0}, "on_each_pair's_order": {"agree": 0, "disagree": 0, "too_close_to_tell": 10}}, "PBEsol against r²SCAN+rVV10": {"on_each_member's_sign": {"agree": 5, "disagree": 0}, "on_each_pair's_order": {"agree": 0, "disagree": 0, "too_close_to_tell": 10}, "mean_difference": 0.004, "mean_absolute_difference_as_percent_of_the_mean_size": 15.0, "mean_absolute_difference_in_changes_between_members_as_percent_of_their_mean_size": null}, "RPBE against r²SCAN+rVV10": {"on_each_member's_sign": {"agree": 5, "disagree": 0}, "on_each_pair's_order": {"agree": 0, "disagree": 0, "too_close_to_tell": 10}, "mean_difference": -0.0082, "mean_absolute_difference_as_percent_of_the_mean_size": 15.4, "mean_absolute_difference_in_changes_between_members_as_percent_of_their_mean_size": null}}}, {"quantity": "adsorption energy, in eV", "methods_and_checks": ["Plane-wave PAW in the DFT code. Sites and paths were searched on a learned potential that was corrected to each member's first method, and were converged in every semilocal one, while any hybrid's values are single points. An adsorption energy is from the clean slab and the free atom, and is negative where the atom binds. Against 26 measured adsorption energies of metal atoms, nearly all on metals, r²SCAN+rVV10's median error is 26% (0.53 eV; always guessing the measured median gives 15%), and it binds too strongly in 21. That misses our mark of 10%."], "members": [{"member": "3% of biaxial compression", "r²SCAN+rVV10": -3.968, "PBEsol": -4.153, "RPBE": -3.131}, {"member": "1.5% of biaxial compression", "r²SCAN+rVV10": -3.996, "PBEsol": -4.218, "RPBE": -3.145}, {"member": "no strain", "r²SCAN+rVV10": -4.042, "PBEsol": -4.244, "RPBE": -3.191}, {"member": "1.5% of biaxial tension", "r²SCAN+rVV10": -4.078, "PBEsol": -4.271, "RPBE": -3.235}, {"member": "3% of biaxial tension", "r²SCAN+rVV10": -4.145, "PBEsol": -4.331, "RPBE": -3.317}], "agreement": {"margin": 0.02, "all methods": {"on_each_member's_sign": {"agree": 5, "disagree": 0}, "on_each_pair's_order": {"agree": 9, "disagree": 0, "too_close_to_tell": 1}}, "PBEsol against r²SCAN+rVV10": {"on_each_member's_sign": {"agree": 5, "disagree": 0}, "on_each_pair's_order": {"agree": 10, "disagree": 0}, "mean_difference": -0.198, "mean_absolute_difference_as_percent_of_the_mean_size": 4.9, "mean_absolute_difference_in_changes_between_members_as_percent_of_their_mean_size": 20.6}, "RPBE against r²SCAN+rVV10": {"on_each_member's_sign": {"agree": 5, "disagree": 0}, "on_each_pair's_order": {"agree": 9, "disagree": 0, "too_close_to_tell": 1}, "mean_difference": 0.842, "mean_absolute_difference_as_percent_of_the_mean_size": 20.8, "mean_absolute_difference_in_changes_between_members_as_percent_of_their_mean_size": 13.8}}}]}